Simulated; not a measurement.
{"formula": "La2Mg3Ru2", "space_group": "C2/m", "property": "optical response and colour of a metal", "method": {"name": "r²SCAN", "program": "dft", "known_error": "In our tests on 21 metals, its reflectance near 633 nm missed the measured one by 4 percentage points in the median, but by 19 to 28 in copper, TiN and AuAl₂, and in an earlier test by 38 in VN."}, "notes": ["The spectrum is that of independent particles, without local fields or spin–orbit coupling. The free electrons' damping isn't calculated, but taken as 0.1 eV. The transitions between bands are smeared by 0.1 eV, and their lifetimes, which would smooth peaks and dips, are left out.", "A reflectance is a flat surface's at normal incidence, and the colour is that of its mirror reflection in daylight. They and ε are means over polarisations. The film is free-standing and has that mean ε, and the sunlight is AM1.5G. The sphere is far smaller than the wavelength, and a value for a range is a mean over photon energy.", "r²SCAN misplaces the f levels of La, so the transitions from or to them are unreliable.", "The lowest plasmon is taken as the first energy at which ε₁ rises through zero with an ε₂ under 2, or under 5 if that zero is sharp. The strongest peak of energy loss can lie far higher. Over 8 eV ε₁ often grazes zero, so the plasmon can be many eV wide, and another zero could have counted. Its energy hasn't been tested against measurement."], "caution": "The crystal's structure or ground state is in some doubt; see the notes after the results.", "structure": {"cell": {"a": 10.429, "b": 4.538, "c": 7.069, "beta": 99.53}, "sites": [["La", "4i", 0.3682, 0, 0.6399], ["Mg", "2a", 0, 0, 0], ["Mg", "4i", 0.3234, 0, 0.1365], ["Ru", "4i", 0.0774, 0, 0.6464]], "relaxed_in": "r²SCAN", "starting_structure": "a calculated one from the Alexandria database"}, "values": {"unscreened_plasma_energy_of_free_electrons_eV": 2.78, "least_unscreened_plasma_energy_over_polarisations_eV": 2.27, "polarisation_of_plasmon_and_onset": "in the direction in which the crystal conducts best", "lowest_plasmon_eV": 11.35, "interband_onset_eV": null, "reflectance_percent": {"450 nm": 57, "550 nm": 58, "633 nm": 58, "650 nm": 59}, "permittivity_at_633_nm": {"ε1": -1.3, "ε2": 24}, "interband_ε2": {"0.5 eV": 60, "0.75 eV": 52, "1 eV": 40, "1.25 eV": 31, "1.5 eV": 28, "2 eV": 23, "3 eV": 15, "5 eV": 5.2}, "plasmonic_quality_−ε1/ε2_at_633_nm": 0.06, "colour_CIELAB": {"L*": 81, "a*": 0, "b*": 1, "C*": 1}, "sunlight_absorbed_by_an_opaque_piece_percent": 40, "daylight_through_a_10_nm_film_percent": 20, "width_of_hyperbolic_range_eV": 0.0, "absorption_of_a_small_sphere_in_water_um2_per_um3": {"400 to 700 nm": 14, "700 to 1350 nm": 4.5}, "mean_interband_ε2_from_800_to_2500_nm": 41}, "ground_state": {"method": "r²SCAN", "program": "dft", "energy_above_hull_meV_per_atom": 73, "magnetic_order": "none"}, "notes_on_the_results": {"notes": ["The free electrons' plasma energy is 2.78 eV (3.1 along b, 2.9 at 21° from c and 2.3 at 12° from a). The plasmon is given for light polarised in the direction in which the crystal conducts best. That polarisation's ε₁ first rises through zero at 0.54 eV, but with an ε₂ of 50 that is too damped to count as a plasmon. The lowest zero that is sharp, or has little loss, is the plasmon at 11.35 eV.", "For light polarised in the direction in which the crystal conducts best, the ε₂ of the transitions between bands is already over 1 at 0.3 eV, the lowest energy that is looked at, so no onset is given. A clear window, in which it stays under 1 just above the plasmon, is looked for only where the plasmon lies under 5 eV.", "At 633 nm, by axis, ε is −5.9 + 19i perpendicular to the ab plane, −2.8 + 24i along b and 4.8 + 28i along a. Depending on the polarisation, the reflectance runs from 56 to 59%, a contrast of 3 points.", "The absorption of a small sphere of it in water has no strong, clear peak between 0.5 and 5 eV, but rises to 103 μm² per μm³ by 5 eV. The sphere's plasmon needs ε₁ near −3.5 and a small ε₂.", "From 0.75 eV to 2.31 eV, ε₁ is negative for one polarisation and positive for another, and that is the widest of several such stretches. But to count as hyperbolic it has to be larger in size than ε₂ in both, and no such range is 0.05 eV wide. Within that stretch it comes nearest at 1.69 eV, where ε is −9.1 + 25i perpendicular to the ab plane and 9.7 + 27i along a.", "The remaining notes are on the crystal's structure and ground state.", "Started from a learned potential's guess instead, DFT relaxes the crystal into another form, with space group C2/m and 22.77 Å³ per atom, which is 10 meV per atom lower, and which the energy above the hull doesn't count."]}, "run_times": {"this_property": ["r²SCAN single point with independent-particle optics (7 atoms, 400 k-points, 200-point k-mesh for the optics, 124 bands, k·p interpolation between the k-points): 2.2 min on 4 vCPUs (AMD EPYC)."]}}